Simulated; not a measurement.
{"material": "amorphous SiO₂/largely crystalline HfO₂ with an oxide layer of 75% Ta and 25% Zr", "family": "dipole layers between amorphous silica and largely crystalline hafnia", "design": {"dopant": "Zr", "codopant": "Ta", "share": 75}, "added_cations_1e14_per_cm2": {"Ta": 5.44, "Zr": 1.81}, "method": "Learned potentials made this structure. NEP89 quenched the two films, and PET-MAD relaxed them, and then, with every mass set to 25 u, melted the middle of the stack at 5000 K, held it at 3200 K for 4.5 ps, cooled it to 1400 K in 9 ps and then to 100 K, and relaxed it. r²SCAN at 500 eV (PAW, Γ point, dipole correction) then relaxed it for up to 12 steps, towards 0.12 eV/Å. Atoms tagged 0 stayed where the potentials put them, and those tagged 2 moved as one body. The undoped stacks' and crystalline oxides' values were calculated beforehand in the DFT code, with the same PAW files. A threshold shift is the vacuum step of a blank, which is the same stack with a layer of HfO₂, less this stack's.", "check_against_measurements": "This method missed its check: for six elements, differences between mean shifts were 0.32 V off, where 0.25 was allowed and predicting no change gives 0.44. That supports a large change's direction, and not its size. The other quantities are unchecked. No measured shift was compared for Zr.", "limits": "There is no silicon channel, gate metal or fixed charge, and the layer was put at the interface by hand. The potentials have no explicit long-range electrostatics. PET-MAD's energies favour large dipoles more than r²SCAN's do, so it probably exaggerates differences between layers. The slab's free faces can set its gap. The melt's height is fixed by an assumed volume for each oxide, which the added thickness mostly repeats.", "note": "This is one small glass. Its step scatters from glass to glass by 0.6 to 1.2 V, depending on the layer, so only the mean of many is a prediction. A state's shares are as the DFT code divides it among the atoms, and another division would give other shares.", "zero_of_the_shifts": "The blank only adds HfO₂ to HfO₂, which should shift nothing, yet its vacuum step lies 0.26 ± 0.05 V from that of the stack with no layer, for an unknown cause. So the zero of these shifts is unsure by about that much, and those from the blank were mostly more negative than the measured ones. This layer's mean shift is negative from the blank and positive from the stack with no layer, so the calculation doesn't show which way it moves a threshold.", "threshold_shift_of_all_cells_V": {"mean": -0.092, "standard_error": 0.071, "cells": 126, "mean_from_the_stack_with_no_layer": 0.18}, "r2SCAN": {"vacuum_step_hafnia_less_silica_eV": -1.684, "slab_gap_eV": 3.468, "highest_filled_state_shares": {"O": 0.95, "Si": 0.0, "Hf": 0.04, "Zr": 0.0, "Ta": 0.01}, "lowest_empty_state_shares": {"O": 0.34, "Si": 0.0, "Hf": 0.16, "Zr": 0.01, "Ta": 0.48}, "threshold_shift_V": 0.345, "largest_force_left_eV_per_angstrom": 0.065, "dopants": {"Ta": {"effective_coordination_number": 4.96, "oxygen_bond_angstrom": 1.945, "share_of_its_oxygens_on_Si": 0.3, "share_of_its_oxygens_on_Hf": 0.67}, "Zr": {"effective_coordination_number": 5.55, "oxygen_bond_angstrom": 2.09, "share_of_its_oxygens_on_Si": 0.5, "share_of_its_oxygens_on_Hf": 0.4}}, "Si_O_Si_bridges": 39, "oxygens_on_one_Si": 18, "O_O_bonds": 0}, "structure_from_the_learned_potentials": {"cell_angstrom": [10.5, 10.5, 30.0], "elements": "O Si O O O O Si O O O Si O O O Si O O Si O Si O Si O O O Si O Si Si O Si Si O O O O Si O O O O O Si O O O O O Si Si Si Si O O O O O O O O Si O O Si Si Si O O Si O Si O Hf O O O Hf Hf Hf O O O Hf Hf O O O Hf Hf O O Hf O O O O Hf O O Hf Hf Hf O O O O O O Hf O Hf O O O O O Hf O Hf Hf O Hf O Hf O O O O O O Hf O Hf O O O O O Hf Hf O O O O Zr O Ta Ta O O Ta O O O O O Ta O O O O Ta O O O O O O O Zr Ta", "tags": "101011110110010110111010100010111101110000100001001010100100000101101100222222211122122112121111122112221122211121212121212121212211221212111211111111111111111111111111111", "positions_angstrom": [[7.412, 3.502, 13.418], [9.276, 6.598, 8.97], [1.1, 10.276, 10.243], [2.996, 5.014, 5.253], [8.908, 0.013, 10.45], [5.018, 5.043, 12.732], [0.845, 5.427, 16.289], [7.54, 8.209, 12.045], [1.563, 6.036, 6.984], [8.789, 6.409, 10.493], [10.345, 0.429, 11.062], [9.256, 2.443, 7.538], [2.486, 1.594, 8.978], [3.63, 9.449, 14.516], [8.118, 1.306, 7.427], [6.36, 9.809, 10.365], [3.019, 5.892, 11.339], [5.619, 5.34, 8.524], [3.362, 0.456, 11.353], [2.635, 0.271, 9.935], [10.364, 5.636, 15.031], [3.418, 9.474, 7.507], [8.802, 9.127, 14.426], [8.483, 7.932, 8.452], [0.905, 9.018, 14.523], [4.455, 5.193, 5.956], [5.246, 6.572, 5.594], [1.819, 4.564, 6.32], [4.342, 8.028, 14.924], [4.248, 5.209, 7.614], [10.197, 9.12, 13.511], [0.833, 3.303, 10.396], [3.638, 0.538, 16.66], [2.183, 1.068, 14.043], [0.328, 7.123, 8.916], [8.404, 5.983, 13.026], [6.1, 8.788, 11.602], [0.525, 4.688, 11.288], [0.644, 3.569, 8.825], [4.739, 2.2, 7.67], [10.146, 8.079, 6.542], [4.772, 8.794, 6.931], [8.739, 7.114, 11.948], [6.522, 4.073, 8.005], [7.016, 1.912, 6.393], [3.622, 9.763, 9.11], [6.17, 6.789, 8.052], [7.003, 1.694, 11.414], [5.922, 2.996, 6.914], [5.887, 7.631, 6.679], [7.388, 0.589, 10.291], [8.675, 8.676, 7.026], [10.07, 7.907, 12.419], [8.685, 10.321, 7.075], [10.482, 2.044, 10.922], [0.257, 4.085, 6.217], [2.465, 3.141, 6.842], [2.453, 5.629, 16.091], [2.119, 8.528, 7.36], [7.323, 1.287, 8.841], [10.026, 3.853, 7.671], [3.101, 0.407, 6.774], [5.366, 3.873, 5.654], [4.66, 5.959, 11.453], [0.922, 7.451, 7.423], [6.749, 2.122, 12.974], [3.074, 3.141, 15.568], [9.201, 5.213, 8.071], [2.092, 4.666, 11.821], [5.343, 5.322, 10.103], [3.167, 1.871, 7.522], [7.318, 8.254, 6.188], [9.767, 2.45, 23.217], [8.412, 9.454, 24.678], [3.162, 5.949, 24.688], [8.412, 5.949, 24.679], [9.78, 5.948, 23.211], [7.111, 4.197, 24.317], [9.78, 9.451, 23.209], [8.804, 2.384, 21.034], [0.494, 1.281, 16.113], [9.987, 3.198, 13.939], [1.865, 7.699, 24.318], [7.117, 7.7, 24.309], [5.628, 6.368, 18.349], [8.354, 0.714, 22.727], [5.962, 2.452, 24.746], [0.237, 9.446, 18.994], [3.382, 2.472, 17.422], [3.104, 4.192, 22.736], [3.315, 7.27, 19.038], [1.858, 0.702, 24.325], [9.71, 0.773, 18.952], [4.095, 1.122, 19.031], [4.499, 6.05, 21.104], [4.252, 9.031, 21.045], [1.953, 10.177, 15.774], [0.71, 2.45, 24.747], [5.633, 4.197, 22.933], [3.924, 0.538, 13.179], [0.49, 5.65, 19.533], [4.528, 5.95, 23.215], [0.384, 4.197, 22.934], [5.972, 5.955, 24.737], [7.197, 6.481, 20.428], [6.847, 0.829, 19.088], [3.116, 7.702, 22.733], [5.632, 0.704, 22.933], [4.516, 2.451, 23.224], [9.551, 9.554, 21.081], [2.83, 1.169, 20.561], [0.623, 3.779, 16.589], [5.973, 9.448, 24.739], [5.142, 2.08, 13.328], [5.643, 7.701, 22.921], [9.525, 5.904, 20.988], [7.111, 0.702, 24.316], [3.44, 4.378, 18.54], [4.527, 9.451, 23.217], [6.776, 3.826, 17.241], [3.154, 2.453, 24.706], [2.512, 7.885, 20.749], [8.355, 4.191, 22.729], [3.424, 4.244, 20.636], [0.721, 5.953, 24.741], [0.553, 7.669, 20.007], [3.161, 9.453, 24.689], [5.392, 9.089, 18.514], [0.384, 0.704, 22.934], [3.103, 0.713, 22.738], [8.208, 0.546, 20.478], [8.514, 2.632, 17.211], [1.859, 4.197, 24.324], [8.404, 2.452, 24.696], [8.959, 8.338, 18.805], [0.395, 7.7, 22.924], [1.92, 2.873, 20.704], [8.367, 7.702, 22.724], [5.503, 7.661, 20.01], [8.29, 4.23, 20.504], [7.08, 9.035, 20.656], [0.72, 9.447, 24.74], [0.507, 6.19, 17.658], [5.044, 4.971, 16.259], [3.961, 4.873, 14.491], [9.898, 3.943, 19.169], [5.486, 0.282, 17.882], [8.781, 4.628, 14.257], [3.987, 7.789, 16.485], [1.795, 9.861, 20.309], [7.036, 9.713, 14.565], [2.387, 3.288, 10.949], [5.077, 7.557, 11.418], [5.467, 2.361, 17.172], [1.964, 5.729, 20.793], [6.927, 4.023, 19.18], [10.284, 2.308, 17.724], [7.819, 4.806, 15.821], [6.554, 10.344, 16.236], [2.207, 4.289, 13.407], [1.641, 1.935, 18.375], [8.551, 7.806, 20.537], [5.964, 8.126, 14.771], [1.21, 9.315, 17.365], [4.404, 2.518, 21.167], [7.416, 0.934, 13.875], [5.682, 9.783, 12.866], [10.33, 10.49, 12.621], [3.746, 6.809, 14.096], [1.222, 2.708, 14.696], [3.989, 6.19, 17.543]]}, "structure_after_r2SCAN": {"cell_angstrom": [10.5, 10.5, 30.0], "elements": "O Si O O O O Si O O O Si O O O Si O O Si O Si O Si O O O Si O Si Si O Si Si O O O O Si O O O O O Si O O O O O Si Si Si Si O O O O O O O O Si O O Si Si Si O O Si O Si O Hf O O O Hf Hf Hf O O O Hf Hf O O O Hf Hf O O Hf O O O O Hf O O Hf Hf Hf O O O O O O Hf O Hf O O O O O Hf O Hf Hf O Hf O Hf O O O O O O Hf O Hf O O O O O Hf Hf O O O O Zr O Ta Ta O O Ta O O O O O Ta O O O O Ta O O O O O O O Zr Ta", "tags": "101011110110010110111010100010111101110000100001001010100100000101101100222222211122122112121111122112221122211121212121212121212211221212111211111111111111111111111111111", "positions_angstrom": [[7.688, 3.486, 13.472], [9.276, 6.598, 8.97], [1.228, 10.275, 10.327], [2.996, 5.014, 5.253], [9.071, 0.14, 10.441], [5.276, 4.976, 12.663], [1.242, 5.381, 16.245], [7.8, 8.263, 12.139], [1.563, 6.036, 6.984], [8.86, 6.43, 10.519], [10.499, 0.49, 11.112], [9.256, 2.443, 7.538], [2.486, 1.594, 8.978], [3.929, 9.395, 14.455], [8.118, 1.306, 7.427], [6.581, 9.793, 10.372], [3.202, 5.979, 11.411], [5.619, 5.34, 8.524], [3.555, 0.556, 11.319], [2.726, 0.305, 9.962], [10.754, 5.575, 14.988], [3.418, 9.474, 7.507], [9.139, 9.069, 14.464], [8.483, 7.932, 8.452], [1.237, 9.01, 14.453], [4.455, 5.193, 5.956], [5.246, 6.572, 5.594], [1.819, 4.564, 6.32], [4.669, 7.981, 14.848], [4.248, 5.209, 7.614], [10.485, 9.106, 13.494], [0.982, 3.368, 10.381], [4.017, 0.516, 16.567], [2.481, 1.037, 14.003], [0.328, 7.123, 8.916], [8.701, 5.999, 13.071], [6.356, 8.783, 11.614], [0.697, 4.73, 11.328], [0.644, 3.569, 8.825], [4.739, 2.2, 7.67], [10.146, 8.079, 6.542], [4.772, 8.794, 6.931], [8.974, 7.129, 11.975], [6.522, 4.073, 8.005], [7.016, 1.912, 6.393], [3.622, 9.763, 9.11], [6.17, 6.789, 8.052], [7.154, 1.764, 11.394], [5.922, 2.996, 6.914], [5.887, 7.631, 6.679], [7.525, 0.634, 10.296], [8.675, 8.676, 7.026], [10.332, 7.914, 12.374], [8.685, 10.321, 7.075], [10.72, 2.097, 11.013], [0.257, 4.085, 6.217], [2.465, 3.141, 6.842], [2.846, 5.574, 16.02], [2.119, 8.528, 7.36], [7.323, 1.287, 8.841], [10.026, 3.853, 7.671], [3.101, 0.407, 6.774], [5.366, 3.873, 5.654], [4.848, 5.973, 11.472], [0.922, 7.451, 7.423], [7.008, 2.119, 12.986], [3.425, 3.08, 15.491], [9.201, 5.213, 8.071], [2.288, 4.711, 11.794], [5.403, 5.31, 10.094], [3.167, 1.871, 7.522], [7.318, 8.254, 6.188], [10.257, 2.417, 23.145], [8.902, 9.421, 24.606], [3.652, 5.917, 24.615], [8.902, 5.917, 24.607], [10.27, 5.916, 23.138], [7.6, 4.165, 24.244], [10.27, 9.418, 23.136], [9.269, 2.346, 20.965], [0.871, 1.248, 16.104], [10.27, 3.142, 13.954], [2.355, 7.667, 24.245], [7.607, 7.668, 24.236], [6.107, 6.248, 18.21], [8.844, 0.681, 22.655], [6.452, 2.419, 24.673], [0.713, 9.412, 18.968], [3.778, 2.412, 17.337], [3.594, 4.16, 22.664], [3.856, 7.221, 18.99], [2.347, 0.669, 24.252], [10.144, 0.726, 18.905], [4.516, 1.054, 18.956], [5.021, 5.997, 21.033], [4.763, 8.963, 20.962], [2.313, 10.138, 15.721], [1.2, 2.417, 24.675], [6.123, 4.165, 22.86], [4.204, 0.517, 13.128], [0.997, 5.603, 19.499], [5.018, 5.918, 23.143], [0.874, 4.165, 22.862], [6.462, 5.922, 24.665], [7.683, 6.431, 20.306], [7.3, 0.768, 19.013], [3.606, 7.67, 22.661], [6.122, 0.671, 22.86], [5.005, 2.419, 23.152], [10.029, 9.521, 21.01], [3.261, 1.174, 20.483], [1.036, 3.736, 16.56], [6.463, 9.416, 24.666], [5.415, 2.057, 13.396], [6.132, 7.669, 22.849], [10.021, 5.876, 20.923], [7.6, 0.67, 24.244], [3.837, 4.348, 18.47], [5.017, 9.419, 23.144], [7.157, 3.834, 17.252], [3.643, 2.42, 24.633], [3.016, 7.861, 20.682], [8.844, 4.158, 22.656], [3.926, 4.228, 20.564], [1.21, 5.921, 24.669], [1.087, 7.621, 19.909], [3.651, 9.42, 24.617], [5.859, 9.033, 18.407], [0.874, 0.672, 22.861], [3.592, 0.681, 22.666], [8.666, 0.515, 20.407], [8.921, 2.629, 17.215], [2.349, 4.164, 24.251], [8.894, 2.419, 24.624], [9.45, 8.288, 18.75], [0.884, 7.668, 22.852], [2.385, 2.901, 20.64], [8.857, 7.67, 22.651], [5.982, 7.594, 19.883], [8.772, 4.193, 20.446], [7.545, 8.99, 20.583], [1.21, 9.415, 24.668], [0.935, 6.143, 17.619], [5.415, 4.899, 16.165], [4.278, 4.79, 14.43], [10.362, 3.908, 19.123], [5.922, 0.25, 17.827], [9.107, 4.608, 14.259], [4.366, 7.728, 16.42], [2.272, 9.834, 20.273], [7.378, 9.673, 14.486], [2.579, 3.425, 10.794], [5.358, 7.539, 11.428], [5.87, 2.35, 17.157], [2.477, 5.716, 20.753], [7.358, 3.93, 19.189], [10.686, 2.275, 17.704], [8.228, 4.818, 15.857], [6.903, 10.347, 16.142], [2.491, 4.223, 13.344], [2.073, 1.879, 18.367], [9.01, 7.772, 20.472], [6.285, 8.109, 14.694], [1.668, 9.262, 17.333], [4.864, 2.48, 21.08], [7.745, 0.882, 13.757], [5.922, 9.794, 12.841], [10.487, 10.51, 12.655], [4.093, 6.753, 14.026], [1.538, 2.683, 14.652], [4.424, 6.122, 17.455]]}, "run_times": ["melt and quench of 2 cells with the learned potential PET-MAD, 64 runs (171 atoms): 2,105 to 7,622 s each on 4 vCPUs (AMD EPYC, Intel Xeon).", "r²SCAN relaxation, 127 runs (171 atoms): 131 to 678 s each on 16 vCPUs (AMD EPYC, Intel Xeon).", "HSE06 single point, 4 runs (171 atoms): 549 to 724 s each on 16 vCPUs (AMD EPYC)."]}